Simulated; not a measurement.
{"formula": "CoTi2O5", "space_group": "Cmcm", "property": "altermagnetism and spin splitting", "method": {"name": "r²SCAN+U (U = 2.3 eV on Co and 1.4 eV on Ti)", "program": "dft", "known_error": "Its classing of a given order agreed with a second analysis for all 137 antiferromagnets in our tests, so it is as sure as the calculated order and structure."}, "notes": ["The remaining notes are on the crystal's structure and ground state.", "In our tests on oxides, the gap in r²SCAN with a U missed measured ones by 0.5 eV on average, and was about as often too wide as too narrow.", "r²SCAN+U can choose the wrong magnetic order, or give one to a crystal that really has none."], "values": {"is_altermagnet": false, "largest_spin_moment_within_a_sphere_μB": 2.54}, "structure": {"cell": {"a": 3.725, "b": 9.754, "c": 10.114}, "sites": [["Co", "4c", 0, 0.1906, 0.25], ["Ti", "8f", 0, 0.1337, 0.5673], ["O", "4c", 0, 0.786, 0.25], ["O", "8f", 0, 0.0466, 0.1114], ["O", "8f", 0, 0.3137, 0.0599]], "relaxed_in": "r²SCAN+U (U = 2.3 eV on Co and 1.4 eV on Ti)", "starting_structure": "a calculated one from the Materials Project"}, "ground_state": {"method": "r²SCAN+U", "program": "dft", "energy_above_hull_meV_per_atom": 0, "magnetic_order": "antiferromagnetic"}, "notes_on_the_results": {"notes": ["In the calculated order, spins are opposed in all of the Co–Co pairs at 3.72 Å and in half at 5.22 Å. The real crystal's pattern can be another.", "It isn't an altermagnet, since a translation takes one spin's atoms to the other's, which makes the two spins' bands the same at every k-point. None of the orders that were searched is one."]}}